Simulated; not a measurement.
{"formula": "VCrRuGa", "space_group": "F-43m", "property": "plasma frequency and Fermi velocity", "method": {"name": "r²SCAN", "program": "The DFT code and BoltzTraP2 26.3.1", "known_error": "In our tests on 28 metals, its plasma frequencies missed the measured ones by 13% in the median and were mostly too high, most of all in the magnets Fe and FeSn, at 1.7 and 2.6 times the measured."}, "notes": ["BoltzTraP2 interpolated the bands from 328 irreducible k-points. The sums over the Fermi surface are at 300 K, without spin–orbit coupling. The plasma frequency is Drude's, unscreened. All electrons are taken to have one mean free path λ, which isn't calculated. Correlations that make electrons heavier are left out.", "These are the figures of the magnetic order that is given, and can change much with that order.", "The remaining notes are on the crystal's structure and ground state.", "r²SCAN puts the magnetic metals Cr, Fe and Co too low in energy beside many of their compounds, so one that has been made can seem unstable, most of all where that element is among its competing phases.", "r²SCAN can give a metal moments that are too large, or that the real one lacks, and can choose the wrong order."], "structure": {"cell": {"a": 5.991}, "sites": [["V", "4a", 0, 0, 0], ["Cr", "4c", 0.25, 0.25, 0.25], ["Ru", "4d", 0.75, 0.75, 0.75], ["Ga", "4b", 0.5, 0.5, 0.5]], "relaxed_in": "r²SCAN", "starting_structure": "a calculated one from the Open Quantum Materials Database"}, "values": {"plasma_frequency_eV": 3.42, "rms_fermi_velocity_1e5_m_per_s": 3.16, "resistivity_times_mean_free_path_1e-16_ohm_m2": 14.9, "spin_polarisation_of_current_percent": -86}, "ground_state": {"method": "r²SCAN", "program": "dft", "energy_above_hull_meV_per_atom": 13, "magnetic_order": "ferrimagnetic"}, "notes_on_the_results": {"notes": ["The mean plasma frequency is 0.90 eV for the majority spin and 3.30 eV for the minority spin, which add in squares. In these sums the two spins have 0.02 and 0.59 states per eV and atom, with root-mean-square velocities of 4.95 and 3.09 × 10⁵ m/s. With one relaxation time, the current's spin polarisation is 86%, in favour of the minority spin."]}, "run_times": {"this_property": ["r²SCAN single point with band energies, 5 runs (4 atoms, 16×16×16 k-mesh, spin-polarised): from 17 s (bands at 145 k-points) to 35 s (bands at 320 k-points) on 4 vCPUs (AMD EPYC), summing to 1.9 min.", "BoltzTraP2, band interpolation and Boltzmann transport, 3 runs (4 atoms, 8 bands): from 7 s (145 irreducible k-points) to 14 s (328 irreducible k-points) on 4 vCPUs (AMD EPYC), summing to 29 s.", "Together these used 9.5 vCPU-minutes."]}}